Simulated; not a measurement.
{"formula": "Sr4Ga(CN2)N3", "space_group": "P2_1/c", "property": "band gap", "method": {"name": "HSE06, without phonons or spin–orbit coupling, but for the values that name the coupling", "program": "dft", "known_error": "In our tests on 150 semiconductors to which it gave 1 to 4 eV, HSE06 missed the measured gap by 0.3 eV on average, and was up to about 1 eV too narrow in ionic ones."}, "notes": ["Coordinates of k are in the reciprocal axes of the conventional cell."], "structure": {"cell": {"a": 13.493, "b": 7.43, "c": 7.439, "beta": 97.99}, "sites": [["Sr", "4e", 0.0189, 0.2487, 0.4943], ["Sr", "4e", 0.1799, 0.5286, 0.7834], ["Sr", "4e", 0.3293, 0.1562, 0.6666], ["Sr", "4e", 0.3541, 0.6795, 0.5156], ["Ga", "4e", 0.1445, 0.5165, 0.2911], ["C", "4e", 0.4536, 0.0527, 0.2956], ["N", "4e", 0.0039, 0.5052, 0.2568], ["N", "4e", 0.2186, 0.6538, 0.1414], ["N", "4e", 0.2226, 0.1406, 0.9571], ["N", "4e", 0.3773, 0.0048, 0.3564], ["N", "4e", 0.4757, 0.6055, 0.2775]], "relaxed_in": "r²SCAN", "starting_structure": "a measured one from the Crystallography Open Database"}, "values": {"band_gap_eV": 2.57, "gap_type": "direct", "valence_top_at": "Γ", "conduction_bottom_at": "Γ", "least_direct_gap_eV": 2.57, "band_gap_with_spin_orbit_eV": 2.56}, "ground_state": {"method": "r²SCAN", "program": "dft", "energy_above_hull_meV_per_atom": 0, "band_gap_eV": 1.91, "magnetic_order": "none"}, "notes_on_the_results": {"notes": ["The valence bands are as high at the zone-boundary point k = (0.5, 0, 0), to within 0.01 eV.", "The gap with spin–orbit coupling is HSE06's, less the 0.01 eV that the coupling takes from the gap in r²SCAN on this structure."]}, "run_times": {"this_property": ["HSE06 single point with band energies (44 atoms, 12 k-points, bands at 3 k-points): 45 s on 32 vCPUs (AMD EPYC).", "r²SCAN+SOC single point with band energies (44 atoms, 12 k-points, with a search for the band edges over many further k-points): 61 s on 16 vCPUs (AMD EPYC).", "Together these used 40 vCPU-minutes.", "Of these, the runs added for a study of the band edges with spin–orbit coupling (methods run: r²SCAN+SOC) used 16 vCPU-minutes.", "A calculation may also rest on runs that weren't added for it."]}}